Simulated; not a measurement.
{"formula": "BaAgBiTe3", "space_group": "P2_1/m", "property": "large polarons", "method": {"name": "r²SCAN+rVV10, by Fröhlich's model and Feynman's solution of it, from the band masses, the Born charges and the vibrations at Γ, with the response to a field in r²SCAN", "program": "dft", "known_error": "In our tests on six simple semiconductors and halides, the electrons' coupling lay within 20% of the value that follows from measurements in five (listed by Devreese, arXiv:cond-mat/0004497) and was half of it in CuCl (whose measured phonon we took from memory), and holes, edges of d or f bands and compounds of Pb, Bi or Po weren't tested."}, "notes": ["Spin–orbit coupling is left out. Where an edge is made of the levels of Bi or Te, other than s levels, it can change that carrier's mass severalfold, and the other values change with the mass.", "Masses are in electron masses, at the polar phonons' energy from each band edge, and α is the Fröhlich coupling. The model leaves out short-range forces, which can trap a carrier whatever its α.", "Here k is in the reciprocal vectors of the cell that is given.", "The remaining notes are on the crystal's structure and ground state.", "The ground state's two gaps alone don't show whether spin–orbit coupling has inverted the bands.", "r²SCAN+rVV10 puts Cu's and Ag's filled d levels too high, so such a compound's gap is typically 0.6 to 1.1 eV too narrow, and can close.", "With spin–orbit coupling a gap in r²SCAN+rVV10 is usually too narrow, unless the bands are inverted, so it needn't be nearer the real one than the gap without."], "caution": "Some of these results are doubtful; see the notes after them.", "structure": {"cell": {"a": 9.26, "b": 4.551, "c": 10.009, "beta": 103.71}, "sites": [["Ag", "2e", 0.073, 0.25, 0.0804], ["Ba", "2e", 0.1878, 0.25, 0.7546], ["Bi", "2e", 0.6715, 0.25, 0.6504], ["Te", "2e", 0.1045, 0.25, 0.3783], ["Te", "2e", 0.559, 0.25, 0.3337], ["Te", "2e", 0.7554, 0.25, 0.9745]], "relaxed_in": "r²SCAN+rVV10", "starting_structure": "a calculated one from the Alexandria database"}, "values": {"electron_frohlich_coupling": 1.08, "electron_polaron_binding_meV": 17, "electron_polaron_mass_m_e": 0.34, "hole_frohlich_coupling": 2.04, "hole_polaron_binding_meV": 33, "hole_polaron_mass_m_e": 1.7, "mean_longitudinal_polar_phonon_meV": 15}, "ground_state": {"method": "r²SCAN+rVV10", "program": "dft", "energy_above_hull_meV_per_atom": 4, "magnetic_order": "none"}, "notes_on_the_results": {"notes": ["ε∞ is 10.70 and ε₀ is 28.8, and 1/ε∞ − 1/ε₀, as a mean over directions, is 0.0576. The longitudinal polar modes that screen most lie between 12 and 18 meV.", "Electrons, at the zone-boundary point k = (0.5, 0, 0): the conductivity mass is 0.25, and α uses ⟨√m⟩² = 0.41. Summed over the polar modes, α is 1.08, and with a mean phonon of 16 meV the length √(ħ/2mω) is 24.5 Å. The polaron is bound by 17.1 meV, and its mass is 0.34. With the band's anisotropy, the coupling adds to the polaron's mass, to first order, as α = 1.67 would in a round band. By direction and band, the masses run from about 0.10 to 7.8 or more, so one mass stands for them only roughly.", "Holes, at Γ: the conductivity mass is 0.79, and α uses ⟨√m⟩² = 1.5. Summed over the polar modes, α is 2.04, and with a mean phonon of 16 meV the length √(ħ/2mω) is 12.9 Å. The polaron is bound by 32.7 meV, and its mass is 1.7. With the band's anisotropy, the coupling adds to the polaron's mass, to first order, as α = 3.73 would in a round band. By direction and band, the masses run from about 0.24 to 66 or more, so one mass stands for them only roughly. The band is no ellipsoid, and by a rough estimate its warping could change the polaron's mass by a tenth to a fifth.", "Each band within 0.12 eV of an edge is calculated out to 0.4 Å⁻¹ from it, and interpolated smoothly between the calculated directions. The conductivity mass is from the carriers' mean squared speed in those bands, by Boltzmann's weights. Their kT is set to two fifths of the phonons' energy, so that a parabolic band's current would be carried at that energy.", "For the coupling and the range of masses, a band is taken as a parabola in each direction, which understates α and the polaron's mass where it flattens further out. Where it doesn't reach the phonons' energy, the parabola is fitted where it comes nearest to that, and is rough. In the coupling, a split-off band counts by its Boltzmann factor at 300 K, or is left out if it's over 0.04 eV away and flat in some direction. A polaron's mass is the conductivity mass times the factor that Feynman's whole solution gives for the ellipsoid that best fits its band.", "With so narrow a calculated gap, ε∞ and a light band's mass can be far off, and the polarons' values with them.", "Spin–orbit coupling more than halves the gap in r²SCAN+rVV10, so these values, which leave it out, may be far off."]}, "run_times": {"this_property": ["r²SCAN+rVV10 finite-difference Γ-point phonons with their ground state (12 atoms, 60 k-points): 2.8 min on 16 vCPUs (AMD EPYC).", "r²SCAN DFPT permittivity and Born charges with their ground state (12 atoms, 60 k-points, 250-point k-mesh for the density and further k-points of its own for the field's response): 2.5 min on 16 vCPUs (AMD EPYC).", "r²SCAN+rVV10 single point with band energies, 2 runs (12 atoms, 30 k-points, bands at 105 k-points): 21 to 24 s each on 16 vCPUs (AMD EPYC).", "r²SCAN+rVV10 single point with band energies (12 atoms, 30 k-points, bands at 338 k-points): 94 s on 16 vCPUs (Intel Xeon).", "Together these used 2.0 vCPU-hours."]}}